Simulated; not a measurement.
{"formula": "CsRhCdH6", "space_group": "P312", "property": "refractive index and optical absorption", "method": {"name": "r²SCAN by independent particles, moved to HSE06's gap, without excitons, local fields, phonons or spin–orbit coupling", "program": "dft", "known_error": "In our tests on 54 crystals with direct gaps over 1.2 eV, it missed the refractive index measured below the gap by 3% on average, while Abbe numbers were about a quarter too high, and absorption near the edge was often only half the measured."}, "notes": ["If this gap lies between the filled and the empty d levels of Rh, excitations within that shell can absorb light far below it.", "The onsets share the error of HSE06's gap. In our tests on 13 compounds of Ru, Rh or Os without moments, to which it gave under 2.3 eV, HSE06's gap was always wider than the measured one, by 0.35 eV on average.", "Coordinates of k are in the reciprocal axes of the conventional cell.", "The remaining notes are on the crystal's structure and ground state.", "The gap in r²SCAN is typically 20 to 30% too narrow, by our tests."], "caution": "Some of these results are doubtful; see the notes after them.", "structure": {"cell": {"a": 4.9, "c": 6.475}, "sites": [["Cs", "1a", 0, 0, 0], ["Rh", "1d", "1/3", "2/3", 0.5], ["Cd", "1f", "2/3", "1/3", 0.5], ["H", "6l", 0.0703, 0.3971, 0.3432]], "relaxed_in": "r²SCAN", "starting_structure": "a calculated one from the Alexandria database"}, "values": {"refractive_index_at_long_wavelengths": 1.94, "electronic_permittivity": 3.77, "refractive_index_at_589_nm": 2.0, "refractive_index_at_589_nm_by_polarisation": {"across c": 2.05, "along c": 1.91}, "birefringence_at_long_wavelengths": 0.12, "birefringence_at_589_nm": 0.146, "abbe_number": 21, "onset_of_direct_absorption_at_1_per_μm_eV": 4.15, "onset_above_band_gap_eV": 0.76, "onset_of_direct_absorption_at_10_per_μm_eV": 4.43, "direct_absorption_at_589_nm_per_μm": 0, "efficiency_of_an_ideal_solar_cell_0.5_μm_thick_by_direct_absorption_percent": 0.0}, "ground_state": {"method": "r²SCAN", "program": "dft", "energy_above_hull_meV_per_atom": 0, "magnetic_order": "none"}, "notes_on_the_results": {"notes": ["Every transition is moved up by 0.88 eV, which makes the least direct gap 4.13 eV, as in HSE06. The band gap in HSE06 is 3.40 eV, and without phonons nothing is absorbed between the two.", "The transition across r²SCAN's least direct gap, at a point near k = (0.33, 0.33, 0.26), is weak: its Kane energy 2|p|²/m is 0.26 eV, as a mean over polarisations (0.39 across c and 0.00 along c). The first transition at that point whose mean Kane energy is 1 eV or more lies 0.62 eV higher.", "Some polarisation reaches 1 per μm at 4.14 eV, and at 4.27 eV all of them do, a spread of 0.13 eV. By axis, it is first reached at 4.14 eV across c and 4.27 eV along c.", "Up to 11 eV, the mean ε₂, smoothed by 0.1 eV, has peaks of 3.4 at 5.0 eV, 5.0 at 5.7 eV, 5.7 at 6.8 eV and 3.3 at 8.4 eV.", "Spin–orbit coupling, which is left out, narrows the band gap by 0.06 eV, and may move the onsets by as much."]}, "run_times": {"this_property": ["HSE06 single point with band energies (9 atoms, 81 k-points, bands at 4 k-points): 15 s on 16 vCPUs (AMD EPYC).", "r²SCAN single point with independent-particle optics (9 atoms, 150 k-points, 75-point k-mesh for the optics, 60 bands, k·p interpolation between the k-points): 33 s on 4 vCPUs (AMD EPYC).", "r²SCAN single point with independent-particle optics (9 atoms, 150 k-points, 1 k-point for the optics, 21 empty bands): 11 s on 4 vCPUs (AMD EPYC).", "Together these used 6.9 vCPU-minutes."]}}